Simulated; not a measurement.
{"formula": "Sc2Cr4In3C3", "space_group": "C2/c", "property": "relaxed structure and formation energy", "method": {"name": "r²SCAN", "program": "dft", "known_error": "On magnetic metals in our tests, it missed measured formation enthalpies by 0.08 eV per atom and volumes by 2% on average. Its competing phases and elements may have used any of our builds. Put on one zero, their energies agreed within 0.13 meV per atom in nine of ten, but about one magnetic run in fifty ended in another state."}, "notes": ["A learned potential took the relaxation's first steps, and DFT finished it. No distortion of lower symmetry was looked for, except any that an order of spins or orbitals brings, so the crystal may be unstable against one.", "The hull is built from a list of measured and predicted phases of these elements, in the same method. Most of those were relaxed by a learned potential and then loosely by DFT, which in a few left the potential's cell as it was.", "In our tests the cohesive energies of 22 transition metals missed by 0.4 eV per atom on average, and a compound carries its elements' errors in proportion.", "The states at the Fermi level are averaged over about 0.1 eV.", "A label such as Cr1 counts that element's sites, in the structure's order.", "Our list of phases has no other structure of this formula, so none was compared.", "r²SCAN puts the magnetic metals Cr, Fe and Co too low in energy beside many of their compounds, so one that has been made can seem unstable, most of all where that element is among its competing phases. In our tests, the formation energies of CoSb, Co₂P, Zr₂Co, HfCo₂, FeGe, FeSi and Cr₃Si lay about 0.1 to 0.2 eV per atom above measured ones, but those of Pt's alloys with Cr or Fe (CrPt₃, FePt, FePt₃ and Fe₃Pt) lay about as far below.", "r²SCAN can give a metal moments that are too large, or that the real one lacks, and can choose the wrong order."], "values": {"formation_energy_eV_per_atom": -0.281, "energy_above_hull_meV_per_atom": 0, "cohesive_energy_eV_per_atom": 4.62, "band_gap_eV": 0.0, "states_at_fermi_level_per_eV_per_atom": 0.29, "unenhanced_sommerfeld_coefficient_mJ_per_K2_per_mol_of_atoms": 0.67, "density_g_per_cm3": 6.42, "volume_Å3_per_atom": 14.63, "magnetic_order": "antiferromagnetic", "kind_of_order_is_decided_in_this_method": true, "net_moment_μB_per_formula_unit": 0.0, "dimensions_of_bonding": 3, "is_polar": false, "nearest_neighbours_Å": {"Cr–C": 2.03, "Sc–C": 2.26, "In–In": 2.89}, "neighbours": {"Sc": "3 C at 2.26 Å, 8 Cr at 2.87 to 3.20 Å, 3 In (1 at 3.01 and 2 at 3.04 Å) and 1 Sc at 3.09 Å", "Cr1 and Cr2": "3 C at 2.03 to 2.04 Å, 5 Cr (2 at 2.67 to 2.68 and 3 at 3.06 to 3.18 Å), 4 Sc at 2.87 to 3.20 Å and 3 In at 2.97 to 3.00 Å", "In1 and In2": "4 In at 2.89 to 2.90 Å, 4 Cr at 2.97 to 3.00 Å and 2 Sc at 3.01 to 3.04 Å", "C1 and C2": "4 Cr at 2.03 to 2.04 Å and 2 Sc at 2.26 Å [CCr₄Sc₂ octahedron, angles 82 to 103°]"}, "lowest_mixture_of_other_formulas": [{"formula": "Sc2Cr2C3", "space_group": "C2/m", "share_of_atoms": 0.389, "formation_energy_eV_per_atom": -0.442, "structure_is_by_analogy": true}, {"formula": "Sc2In9", "space_group": "P-3m1", "share_of_atoms": 0.306, "formation_energy_eV_per_atom": -0.297, "structure_is_from": "our own calculations"}, {"formula": "Cr3C2", "space_group": "Pnma", "share_of_atoms": 0.208, "formation_energy_eV_per_atom": -0.004, "structure_is_from": "the Materials Project"}, {"formula": "Cr", "share_of_atoms": 0.097}], "energy_above_that_mixture_meV_per_atom": -17}, "structure": {"cell": {"a": 9.412, "b": 5.437, "c": 14.086, "beta": 103}, "sites": [["Sc", "8f", 0.0475, 0.0795, 0.9065], ["Cr", "8f", 0.1073, 0.4092, 0.07], ["Cr", "8f", 0.2301, 0.421, 0.43], ["In", "4e", 0, 0.5243, 0.25], ["In", "8f", 0.1976, 0.1136, 0.2518], ["C", "4c", 0.25, 0.25, 0], ["C", "8f", 0.0874, 0.2624, 0.4999]], "relaxed_in": "r²SCAN", "before_relaxation": {"source": "a calculated one from the Open Quantum Materials Database", "space_group": "C2/c", "cell": {"a": 9.365, "b": 5.425, "c": 13.875, "beta": 103.12}, "sites": [["Sc", "8f", 0.0455, 0.0783, 0.9032], ["Cr", "8f", 0.1057, 0.4063, 0.0676], ["Cr", "8f", 0.233, 0.4215, 0.4325], ["In", "4e", 0, 0.5219, 0.25], ["In", "8f", 0.2, 0.1191, 0.2518], ["C", "4c", 0.25, 0.25, 0], ["C", "8f", 0.0888, 0.2666, 0.4998]]}}, "notes_on_the_results": {"notes": ["Through its 3 C, Sc shares edges with 1 Sc and 2 Cr, and corners with 1 Sc (Sc–C–Sc 180°) and 8 Cr. Through its 3 C, each Cr shares edges with 1 Sc and 2 Cr, and corners with 4 Sc and 5 Cr (Cr–C–Cr 98 to 180°). That count leaves out In.", "The formation energy is relative to hcp Sc (ferromagnetic in r²SCAN, unlike the real metal; the moments lower that metal by about 40 meV per Sc atom), antiferromagnetic bcc Cr, tetragonal In and graphite."]}, "run_times": {"relaxation_and_ground_state": ["The learned potential PET-OMat, first guess at the structure, which DFT may not use (24 atoms): 8 s on 4 vCPUs (AMD EPYC).", "r²SCAN single point, 69 runs: from 8 s (24 atoms, 96 k-points, light settings) to 5.2 min (24 atoms, 96 k-points, spin-polarised, light settings) on 16 vCPUs, summing to 73 min.", "r²SCAN single point (24 atoms, 30 k-points, spin-polarised): 43 s on 4 vCPUs (Intel Xeon).", "r²SCAN relaxation, 5 runs (24 atoms, spin-polarised): from 41 s (120 k-points, 6 steps) to 88 s (96 k-points, 8 steps) on 16 vCPUs (Intel Xeon), summing to 5.0 min.", "r²SCAN single point, 3 runs (24 atoms, 96 k-points, spin-polarised, light settings): 92 s to 13 min each on 16 vCPUs (Intel Xeon), summing to 20 min.", "r²SCAN single point with band energies (24 atoms, 243 k-points, bands at 164 k-points, spin-polarised): 3.4 min on 16 vCPUs (Intel Xeon).", "Together these used 27 vCPU-hours."]}}